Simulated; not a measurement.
{"property": "capture of carriers at a defect's level", "host": "wurtzite GaN", "formula": "GaN", "space_group": "P6_3mc", "defect": "In on a site of Ga next to an interstitial N", "symbol": "In_Ga–N_i", "level": "(0/-1)", "series": ["Capture at the levels of In_Ga–N_i in wurtzite GaN", "Capture at the (0/-1) level of In_Ga in wurtzite GaN, alone and with a neighbouring defect", "Capture at the (0/-1) level of N_i in wurtzite GaN, alone and with a neighbouring defect"], "method": "Every value is calculated by DFT, and not measured, in our plane-wave PAW DFT code. Each is under its method's name: the screened hybrid HSE06; DD-r²SCAN, which is r²SCAN with a share of 1/ε∞ = 0.184 of unscreened exact exchange; the middle-range hybrid HISS; or plain r²SCAN, whose gap is too narrow. The cell has 156 sites, on r²SCAN's lattice, with one mean-value k-point and smooth cutoffs centred on 480 eV (HSE06 and HISS) and 510 eV (DD-r²SCAN and r²SCAN). Each charge's start came from a search of many sites, shapes and spins in r²SCAN and HSE06, on an earlier build, or from further HSE06 relaxations that bettered it. HSE06 relaxed those starts. To find two states that a downhill path joins, one charge's structure is then given the other charge and relaxed. Each method relaxed both states at those spins, and followed each along the line through the minima, with closed shells kept unpolarised. Lower electronic states were searched for at both minima's structures, and not at the other points. The points take a looser SCF tolerance than the default, which moved a test's energy by under 0.2 meV. Where the carrier leaves its orbital on the defect, the difference of the two curves is extended as a straight line. Levels have Kumagai and Oba's correction (Phys. Rev. B 89, 195205), and count from that method's own band edges. The ions beyond the cell are added, as a second vibration that a point charge displaces, to the relaxation energies, Huang–Rhys factors, light, barriers and cross-sections. Cross-sections follow Alkauskas, Yan and Van de Walle (Phys. Rev. B 90, 075202), on each method's anharmonic curves. All take HSE06's electron–phonon coupling with the bands within 26 meV of the edge, uncorrected for the cell's charge, and a point charge's Sommerfeld factor at HSE06's harmonic mean mass. That analysis is by our own code. There is no spin–orbit coupling, dispersion term, vibrational entropy or narrowing of the gap by vibrations.", "lab_check": {"result": "This kind missed most of the marks that were set before it was compared with measurements. Only its levels passed. The figures are HSE06's, mostly for Si, Ge and GaN, and no gate oxide or silicon nitride was checked.", "levels": "Passed in HSE06 and DD-r²SCAN, and missed in the other two. 55 of 57 were found, and missed by 0.13 eV on average (10% of the gap), and by up to 0.67. DD-r²SCAN's missed by 0.13, HISS's by 0.18 and r²SCAN's by 0.28. Differences within a host missed by 0.14 eV, which is 90% of their mean size, though those over 0.2 eV had the right sign in 93% of pairs. The only three in oxides (Ga₂O₃ and ZnO) were all about 0.4 eV too shallow (34 to 71% of their depth). HSE06's gaps of GaN and AlN are 8% too narrow, and the other hybrids' 5 to 16% too wide. Oxides' gaps may be further off.", "relaxation_energies": "Missed. 20 were too large by 0.17 eV on average (53% of the measured mean), as an offset and not a factor, and the other hybrids' were larger still. In GaN about 0.07 eV of that comes from how the measured ones are defined. Changes within a host were good to 28%, and those over 0.1 eV had the right sign in 96% of pairs. Ten phonon energies were 37% too low, largely as they leave out the ions beyond the cell.", "light": "Missed. All 16 energies were too low, by 0.45 eV on average (17%; DD-r²SCAN's missed by 12% and HISS's by 11%) and by up to 1.3 in ZnO, though changes over 0.2 eV within a host all had the right sign. Ten widths in GaN were within 11% on average, but their order was unreliable.", "cross_sections": "Missed badly. 30 of 44 got a value. The 16 that release under three times their relaxation energy were off by a median factor of 10, and by up to 10⁵. The other 14 were off by a median factor of about 6,000, and by up to 10¹⁰ or more, nearly all too low, as were all 7 at attractive centres.", "barriers": "Missed. The cross-sections' own had a value for only 11, which missed by 0.02 eV on average, or as much as their size. Of the 16 classical barriers on the curves, 8 were under 0.1 eV, and the rest were 0.12 to 2.3 eV. So a high barrier or a small cross-section here doesn't show that the real capture is slow."}, "known_error": "A random sample, of 69 levels of 25 defects, was repeated in HSE06 in a cell about twice as large, at one k-point. In gaps over 2 eV the levels moved by 0.3% of the gap on average, the relaxation energies by 1.5% of their mean and the barriers by 5% of theirs. In narrower gaps those were 1.3%, 7% and 27%, the last mostly in a few cases. Cross-sections typically moved under twofold, but at worst by over 10⁵ (in Ge). By the later, fuller set of those repeats, about one in nine distances between the minima, and one in seven Huang–Rhys factors, moved by 10% or more. Searching 26 crossings in all coordinates changed their barriers by about 20% of their mean, and lowered 5 by over 0.1 eV. In a small cell, VASP's HSE06 repeated 172 sums of the two relaxation energies to 0.3% of their mean in the wider gaps, and to 0.5% in the narrower. In one more it ended in another electronic state, and was 55% higher. A barrier that rests on an extended curve is rough. Searching 61 defects again, with three times the random moves, found a lower state at 7 of their 183 stable charges (4%).", "definitions": "Q is the mass-weighted distance along the straight line from the higher charge's minimum (x = 0) to the lower's (x = 1). A charge's relaxation energy is its energy at the other's structure above its own minimum. Its phonon energy is from the cell's curvature along Q about that minimum, and its Huang–Rhys factor counts the phonons in its relaxation. A barrier on the curves is the least classical energy at which the two states meet, with the carrier at its band's edge. Tunnelling or a crossing off the line can make a real activation energy far lower, and a repulsive centre's field adds to it. Marcus's is (released − λ)²/4λ, for the mean relaxation energy λ, where the two are within twofold. A capture is inverted if it releases more than the final charge's relaxation energy. Light's energies are vertical ones, between the level and that band's edge. They're given where they lie in the gap and both charges keep the carrier on the defect, and don't show that it glows. A width is at half height, for a Gaussian. It takes one vibration along the line for all those in the cell, and so is narrower than they would give wherever soft and stiff ones both take part. A cross-section is for direct capture by many phonons alone, into one final structure, and is the coefficient over √(3kT/m), with the density-of-states mass. It leaves out capture through excited or hydrogen-like states, other vibrations, Auger capture and light, so a real one can be far larger. The carrier is taken to be in its band, though many oxides trap holes by themselves. A host's atom between the sites, with an empty site beside it, has sometimes just swung aside by about 1 Å, with its bonds whole. A small v is a vacancy.", "band_gap_eV": {"HSE06": 3.21, "DD-r²SCAN": 3.69, "HISS": 4.06, "r²SCAN": 2.36}, "level_above_valence_band_eV": {"HSE06": 2.53, "DD-r²SCAN": 2.8, "HISS": 2.94, "r²SCAN": 1.99}, "distance_between_the_minima_u½Å": {"HSE06": 1.33, "DD-r²SCAN": 1.32, "HISS": 1.35, "r²SCAN": 1.28}, "longest_move_of_an_atom_Å": {"HSE06": 0.06, "DD-r²SCAN": 0.07, "HISS": 0.07, "r²SCAN": 0.06}, "part_of_each_relaxation_energy_from_ions_beyond_the_cell_eV": 0.14, "states": [{"charge": 0, "net_spin_μB": 1, "structure_in_HSE06": "One In lies on a 4-fold site of Ga, with 5 N at 2.12 to 2.42 Å. One N lies 0.77 Å from a 4-fold site of N, with 1 N at 1.34 Å, 2 Ga at 1.91 to 1.92 Å and 1 In at 2.42 Å. Those two atoms are 2.42 Å apart. Of the host's other atoms, these have drawn apart: Ga–N from 1.95 to 2.65 Å and Ga–N from 1.95 to 2.64 Å.", "relaxation_energy_eV": {"HSE06": 0.71, "DD-r²SCAN": 0.73, "HISS": 0.77, "r²SCAN": 0.65}, "phonon_energy_meV": {"HSE06": 52, "DD-r²SCAN": 53, "HISS": 54, "r²SCAN": 52}, "Huang_Rhys_factor": {"HSE06": 12.0, "DD-r²SCAN": 12.0, "HISS": 13.0, "r²SCAN": 11.0}}, {"charge": -1, "net_spin_μB": 0, "structure_in_HSE06": "One In lies on a 4-fold site of Ga, with 5 N at 2.13 to 2.35 Å. One N lies 0.81 Å from a 4-fold site of N, with 1 N at 1.44 Å, 2 Ga at 1.85 Å and 1 In at 2.35 Å. Those two atoms are 2.35 Å apart. Of the host's other atoms, these have drawn apart: Ga–N from 1.95 to 2.65 Å and Ga–N from 1.95 to 2.62 Å.", "relaxation_energy_eV": {"HSE06": 0.72, "DD-r²SCAN": 0.73, "HISS": 0.78, "r²SCAN": 0.67}, "phonon_energy_meV": {"HSE06": 53, "DD-r²SCAN": 54, "HISS": 54, "r²SCAN": 52}, "Huang_Rhys_factor": {"HSE06": 12.0, "DD-r²SCAN": 13.0, "HISS": 13.0, "r²SCAN": 12.0}}], "electron_capture": {"reaction": "In_Ga–N_i(0) + e⁻ → In_Ga–N_i(-1)", "centre": "neutral", "energy_released_eV": {"HSE06": 0.68, "DD-r²SCAN": 0.89, "HISS": 1.12, "r²SCAN": 0.38}, "barrier_on_the_curves_eV": {"HSE06": 0.0, "DD-r²SCAN": 0.01, "HISS": 0.04, "r²SCAN": 0.03}, "Marcus's_barrier_eV": {"HSE06": 0.0, "DD-r²SCAN": 0.01, "HISS": 0.04, "r²SCAN": 0.03}, "emitted_light_eV": {"DD-r²SCAN": 0.16, "HISS": 0.34}, "absorbed_light_that_frees_the_carrier_eV": {"HSE06": 1.39, "DD-r²SCAN": 1.62, "HISS": 1.88, "r²SCAN": 1.03}, "doubts_on_the_cross_section": "The coupling along the line is very weak, as it is where symmetry forbids it, so other vibrations, or a band just past the edge, may carry the capture.", "direct_multiphonon_cross_section_at_300_K_cm²": {"HSE06": 5.3e-18, "DD-r²SCAN": 4.8e-18, "HISS": 2.7e-18, "r²SCAN": 1.5e-18}, "its_range_among_the_hybrids_in_decades": 0.3, "in_HSE06": {"coupling_eV_per_u½Å": 0.0017, "coupling_taken_at": "In_Ga–N_i(-1)", "Sommerfeld_factor_at_300_K": 1.0, "coefficient_at_300_K_cm³_per_s": 1.4e-10, "cross_section_cm²": {"150 K": 8.1e-18, "450 K": 3.8e-18}, "its_activation_energy_near_300_K_eV": -0.02}}, "hole_capture": {"reaction": "In_Ga–N_i(-1) + h⁺ → In_Ga–N_i(0)", "centre": "attractive", "energy_released_eV": {"HSE06": 2.53, "DD-r²SCAN": 2.8, "HISS": 2.94, "r²SCAN": 1.99}, "Marcus's_barrier_eV": {"HSE06": 1.16, "DD-r²SCAN": 1.47, "HISS": 1.53, "r²SCAN": 0.67}, "emitted_light_eV": {"HSE06": 1.83, "DD-r²SCAN": 2.07, "HISS": 2.17, "r²SCAN": 1.34}, "its_width_at_0_K_eV": {"HSE06": 0.48, "DD-r²SCAN": 0.49, "HISS": 0.5, "r²SCAN": 0.46}, "absorbed_light_that_frees_the_carrier_eV": {"DD-r²SCAN": 3.53, "HISS": 3.72}, "doubts_on_the_cross_section": "In HSE06 the capture releases over three times its relaxation energy, where one vibration gives far too little, and other routes usually take over. An attractive centre often captures much faster through its hydrogen-like states.", "direct_multiphonon_cross_section_at_300_K_cm²": {"HSE06": 2.7e-24, "DD-r²SCAN": "under 1e-24", "HISS": "under 1e-24", "r²SCAN": 6.3e-21}, "in_HSE06": {"coupling_eV_per_u½Å": 0.0066, "coupling_taken_at": "In_Ga–N_i(0)", "Sommerfeld_factor_at_300_K": 12.0, "coefficient_at_300_K_cm³_per_s": 2.7e-17, "cross_section_cm²": {"150 K": "under 1e-24", "450 K": 1.8e-23}, "its_activation_energy_near_300_K_eV": 0.09}}, "agreement_between_methods": {"the_level_lies": {"in the gap's upper half": "HSE06, DD-r²SCAN, HISS and r²SCAN"}, "the_lower_barrier_on_the_curves_is": {"the electron's": "HSE06, DD-r²SCAN, HISS and r²SCAN"}, "the_electron's_capture_is": {"not inverted": "HSE06 and r²SCAN", "inverted": "DD-r²SCAN and HISS"}, "the_hole's_capture_is": {"inverted": "HSE06, DD-r²SCAN, HISS and r²SCAN"}, "range_of_λ_among_the_hybrids_as_percent_of_its_mean": 8}, "atoms_in_HSE06": {"orbital_that_takes_the_carrier": "By Löwdin's projections at x = 0.5 and one k-point, which can make like atoms differ, it has 56% on N2 (mostly p) and 17% on N1 (mostly p), and 1% on the half of the atoms that is furthest from the defect.", "bonds_and_near_distances_that_change_most_Å_from_0_to_-1": ["N1–N2 1.341 → 1.435", "Ga4–N2 1.904 → 1.817", "N1–In1 2.422 → 2.353", "Ga3–N2 1.892 → 1.825", "N1–Ga2 1.916 → 1.854", "Ga1–N1 1.913 → 1.852"], "columns": "atom | place at x = 0, in Å from the defect's middle | move to x = 1, in Å | moments at x = 0 and 1, in μB | Bader charges likewise", "nearest_atoms": ["N1 | 0.18 0.10 -1.19 | 0.04 0.02 0.02 | 0.20 0.00 | -1.03 -1.18", "In1 | -0.18 -0.10 1.19 | 0.01 0.01 -0.06 | 0.00 0.00 | 1.65 1.64", "N2 | -0.65 -0.37 -2.14 | -0.03 0.00 -0.04 | 0.54 0.00 | -0.82 -1.17", "Ga1 | 1.68 -1.08 -1.10 | -0.04 0.02 0.00 | 0.04 0.00 | 1.70 1.70", "Ga2 | -0.10 2.00 -1.10 | 0.00 -0.04 -0.01 | 0.04 0.00 | 1.70 1.70", "N3 | -1.97 -1.13 0.68 | 0.00 0.00 -0.01 | 0.00 0.00 | -1.67 -1.67", "N4 | -0.18 1.99 0.81 | 0.00 0.03 0.02 | 0.02 0.00 | -1.67 -1.69", "N5 | 1.64 -1.14 0.81 | 0.02 -0.01 0.02 | 0.02 0.00 | -1.67 -1.69", "N6 | -0.19 -0.11 3.39 | 0.00 0.00 -0.02 | 0.00 0.00 | -1.67 -1.67", "Ga3 | -2.08 -1.19 -1.23 | 0.04 0.03 -0.04 | 0.02 0.00 | 1.70 1.70", "Ga4 | -0.24 -0.14 -3.99 | -0.02 -0.01 0.06 | 0.03 0.00 | 1.69 1.69"]}, "curves_in_HSE06": {"columns": "x | Q in u½Å | the cell's energy in eV above its own minimum, of In_Ga–N_i(0) | of In_Ga–N_i(-1). Brackets mark a point that the curve leaves out, as one charge's electrons are changing their state there or before it, and a dash one that wasn't obtained.", "points": ["-2.07 | -2.74 | 2.609 | –", "-1.53 | -2.03 | 1.408 | (3.424)", "-1.01 | -1.34 | 0.606 | 2.293", "-0.50 | -0.66 | 0.143 | 1.276", "0.00 | 0.00 | 0.000 | 0.574", "0.25 | 0.33 | 0.036 | 0.324", "0.50 | 0.66 | 0.142 | 0.145", "0.75 | 0.99 | 0.319 | 0.036", "1.00 | 1.33 | 0.564 | 0.000", "1.49 | 1.98 | 1.247 | 0.142", "2.01 | 2.66 | 2.243 | 0.604", "2.53 | 3.35 | 3.524 | 1.406", "3.06 | 4.06 | (4.960) | 2.608"]}, "host_crystal": {"primitive_cell_Å": ["3.1839 0.0000 0.0000", "-1.5920 2.7574 0.0000", "0.0000 0.0000 5.1846"], "supercell_matrix": [[3, -1, 1], [-2, -3, 2], [1, -2, -2]], "nearest_image_Å": 12.6, "means_over_directions_in_r²SCAN": {"optical_permittivity": 5.43, "static_permittivity": 9.95, "mean_longitudinal_optical_phonon_meV": 91}, "masses_of_one_band_and_valley_in_HSE06": {"electron": {"density_of_states": 0.2, "harmonic_mean": 0.2}, "hole": {"density_of_states": 1.4, "harmonic_mean": 0.51}}}, "run_times": ["HSE06 relaxation and search for lower electronic states in our DFT code, 3 runs (157 atoms): 19 to 39 s each on one H100.", "HSE06 in our DFT code: both charges' relaxations, the points of both curves, and the searches for lower electronic states (157 atoms): 183 s on one H100.", "HSE06 relaxation of the perfect supercell, and band edges in the primitive cell, in our DFT code (156 atoms): 19 s on one H200.", "HSE06 electron–phonon couplings with the band edges in our DFT code (157 atoms): 157 s on one H100.", "DD-r²SCAN in our DFT code: both charges' relaxations, the points of both curves, and the searches for lower electronic states (157 atoms): 214 s on one H100.", "DD-r²SCAN relaxation of the perfect supercell, and band edges in the primitive cell, in our DFT code (156 atoms): 17 s on one H200.", "HISS in our DFT code: both charges' relaxations, the points of both curves, and the searches for lower electronic states (157 atoms): 271 s on one H100.", "HISS relaxation of the perfect supercell, and band edges in the primitive cell, in our DFT code (156 atoms): 28 s on one H200.", "r²SCAN in our DFT code: both charges' relaxations, the points of both curves, and the searches for lower electronic states (157 atoms): 892 s on 32 vCPUs (AMD EPYC 9755).", "r²SCAN relaxation of the perfect supercell, and band edges in the primitive cell, in our DFT code (156 atoms): 12 s on one H200."]}